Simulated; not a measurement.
{"material": "amorphous Al₅₄Ba₂₅Si₁₆Sr₅ oxynitride with 12% N", "nominal_atomic_percent": {"Al": 22.99, "Ba": 10.64, "N": 6.89, "O": 50.54, "Si": 6.81, "Sr": 2.13}, "how_its_cells_were_made": "The learned potential PET-MAD-S 1.6 cooled 6 melts of about 100 atoms (starting temperature 3500 to 4300 K) at 77 to 94 K/ps, with its pressure corrected to DFT's, to 45% of their starting temperature, and then to 300 K in a few ps. VASP, in r²SCAN+rVV10 without spin, then relaxed each glass's atoms and volume at 0 K. Springs kept the hot anions from pairing. So fast a quench leaves more disorder than a real glass has, and the composition may really crystallise or unmix.", "cell": "Number 5 of 6. One cell's values scatter about the glass's.", "atoms_in_the_cell": {"Al": 23, "Ba": 10, "N": 7, "O": 50, "Si": 7, "Sr": 2}, "structure": {"method": "A learned potential's quench, last relaxed in r²SCAN+rVV10 by our DFT code.", "cubic_cell_side_angstrom": 11.446, "positions_angstrom": {"Al": [[9.91, 3.43, 1.72], [1.56, 6.52, 9.52], [4.79, 2.08, 8.31], [3.57, 8.93, 9.95], [2.2, 3.62, 8.34], [7.96, 4.1, 4.07], [4.54, 11.36, 5.78], [11.34, 7.74, 2.8], [7.48, 1.0, 4.17], [3.14, 0.6, 2.95], [5.14, 3.83, 11.01], [9.88, 0.8, 11.26], [9.2, 6.66, 5.14], [11.19, 5.11, 3.2], [8.24, 2.08, 8.92], [2.72, 0.2, 8.53], [10.73, 6.16, 0.28], [5.87, 8.53, 5.12], [3.69, 8.86, 7.09], [11.31, 1.66, 8.61], [7.18, 3.05, 1.72], [6.54, 2.06, 6.3], [5.87, 6.07, 4.97]], "Ba": [[0.42, 9.71, 9.98], [3.01, 8.57, 3.24], [1.32, 6.18, 6.05], [3.45, 4.78, 2.7], [5.17, 5.82, 8.25], [7.07, 10.29, 10.32], [10.92, 0.02, 2.8], [0.85, 10.31, 5.96], [1.38, 3.05, 11.39], [7.15, 6.91, 1.91]], "N": [[7.78, 2.62, 5.15], [3.15, 10.81, 10.22], [4.49, 4.99, 5.16], [9.98, 10.52, 0.36], [10.65, 7.8, 1.05], [9.65, 3.9, 3.42], [7.16, 1.32, 2.38]], "O": [[4.49, 8.29, 8.59], [6.74, 1.67, 8.02], [10.4, 1.9, 1.13], [4.52, 9.09, 0.07], [7.66, 5.79, 4.67], [5.23, 3.42, 9.35], [11.26, 1.12, 10.25], [0.54, 9.18, 3.53], [3.02, 2.12, 8.92], [2.51, 3.83, 6.66], [10.25, 6.61, 3.71], [9.99, 5.61, 6.27], [3.29, 11.23, 4.5], [8.05, 8.58, 0.33], [3.05, 10.8, 1.66], [2.78, 8.1, 5.82], [1.15, 6.42, 2.96], [6.14, 7.24, 6.28], [2.54, 9.97, 7.79], [0.44, 5.64, 10.55], [3.12, 2.64, 4.6], [6.05, 0.67, 5.27], [5.34, 7.33, 3.81], [4.43, 1.6, 2.42], [9.13, 9.22, 2.68], [6.87, 9.43, 4.03], [9.0, 8.46, 5.23], [0.48, 7.15, 8.28], [0.95, 3.97, 4.01], [9.14, 5.82, 10.89], [0.54, 1.52, 5.07], [3.68, 4.22, 0.33], [6.72, 4.31, 2.77], [8.28, 3.82, 9.42], [8.76, 11.16, 4.44], [1.0, 0.48, 7.99], [1.72, 1.67, 2.75], [2.26, 7.89, 10.33], [11.05, 4.75, 1.39], [0.48, 3.34, 8.55], [8.38, 1.08, 10.35], [4.22, 0.52, 7.45], [4.96, 2.86, 6.66], [8.46, 3.68, 0.67], [5.34, 0.01, 0.51], [9.68, 1.86, 7.93], [6.52, 5.08, 11.07], [4.93, 9.66, 6.06], [2.62, 5.24, 8.89], [5.94, 2.56, 0.54]], "Si": [[5.7, 1.22, 1.54], [3.81, 3.63, 5.74], [8.06, 4.62, 10.8], [9.47, 9.06, 0.99], [8.47, 9.57, 4.14], [1.51, 2.45, 4.2], [3.91, 10.62, 0.27]], "Sr": [[10.22, 3.04, 5.81], [10.3, 5.34, 8.61]]}}, "density": {"method": "The volume that VASP's r²SCAN+rVV10 gave after the learned potential's quench.", "known_error": "It was 4% from the measured density (root mean square) in 45 oxide glasses and dense films.", "g_per_cm3": 3.61}, "thermal_conductivity": {"method": "Calculated by the harmonic theory of Allen and Feldman, in r²SCAN+rVV10 without spin, by our plane-wave PAW DFT code. That relaxed the cell's atoms again at its volume, to 0.003 eV/Å, and found its force constants by perturbation theory, at 500 eV and Γ. They were interpolated to 4×4×4 wavevectors, with the long-ranged forces of the Born charges. A mode's diffusivity sums its couplings to the others by the heat flux, and we gave that sum's delta function a Gaussian's standard deviation of 1.3 meV, which is four spacings of the lower half of the modes. The modes have Bose–Einstein statistics, and the structure is frozen at every temperature. Anharmonicity, the long free paths of sound waves, any electrons' heat and a film's interfaces are left out.", "known_error": "It usually reads low, and it failed its check on films. For about 55 bulk oxide glasses at room temperature, it gave a median 0.8 of the measured value, and 0.65 to 1.1 for eight in ten. About a quarter of those were measured as diffusivities, which we multiplied by our own heat capacities. For 19 oxide and nitride films the median was 0.8 too, but that range was 0.5 to 1.6, and it predicted the changes between one laboratory's films no better than assuming none. In–Zn and In–Ga–Zn oxides read 0.45 to 0.75, and no oxide of Hf or Zr could be checked. Other temperatures are nearly unchecked, and the cold values can be much lower still, as Si₃N₄'s was at 100 K.", "at_300_k_w_per_m_k": 0.722, "along_x_y_and_z_at_300_k_w_per_m_k": [0.645, 0.763, 0.759], "by_temperature_w_per_m_k": {"100 K": 0.338, "150 K": 0.485, "200 K": 0.592, "250 K": 0.668, "300 K": 0.722, "400 K": 0.792, "500 K": 0.832, "600 K": 0.857}}, "dielectric_response": {"method": "Perturbation theory in r²SCAN+rVV10 by our DFT code, on a shifted 2×2×2 mesh, with the ions' part from the harmonic modes at Γ. One soft mode can dominate that part in a cell.", "known_error": "These weren't themselves checked against measurements. In 356 oxide cells both constants were a median 2% above those of a method in VASP, whose static constant erred by about 25% against measured oxides. That one was 1.6 to 1.8 times too high for five of nine films with much La or Zr, and only 0.4 to 0.6 of the four highest measured constants, those of Nb₂O₅, SrTa₂O₆, LaLuO₃ and a bismuth borate.", "electronic_dielectric_constant": 2.88, "static_dielectric_constant": 10.1, "mean_born_charges_e": {"Al": 2.54, "Ba": 2.6, "N": -2.16, "O": -1.9, "Si": 2.96, "Sr": 2.34}}, "run_times": ["r²SCAN+rVV10 relaxation, perturbation theory with a field and Allen–Feldman sums in our DFT code (99 atoms): 456 s on 16 vCPUs (AMD EPYC)."]}